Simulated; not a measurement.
{"formula": "Y2CoIn", "space_group": "P4/mmm", "property": "magnetocrystalline anisotropy and orbital moments", "method": {"name": "r²SCAN with spin–orbit coupling, in the projected form, by second variation, summed by tetrahedra", "program": "dft", "known_error": "On 20 ferromagnetic metals in our tests, given their measured structures and orders, it had the measured easy direction for 16 and the anisotropy constant within a factor of two for 10, but another order can reverse its sign. r²SCAN has no unique form for spins that can tilt. On 60 random magnets with small cells, in the DFT code but with smearing, older PAW data and coarser k-meshes, the spin–orbit part in its multicollinear form, which we trust less, differed from the projected form's by a median of 21%, and had the other sign for 6. In the projected form, second variation came within 10% of self-consistent runs for 56 of the 58 of those that had both."}, "notes": ["The anisotropy is for 0 K, and includes the dipolar energy. We haven't tested the orbital moments against measurements.", "The remaining notes are on the crystal's structure and ground state.", "r²SCAN puts the magnetic metals Cr, Fe and Co too low in energy beside many of their compounds, so one that has been made can seem unstable, most of all where that element is among its competing phases.", "r²SCAN can give a metal moments that are too large, or that the real one lacks, and can choose the wrong order."], "structure": {"cell": {"a": 3.518, "c": 7.503}, "sites": [["Y", "2g", 0, 0, 0.2182], ["Co", "1c", 0.5, 0.5, 0], ["In", "1d", 0.5, 0.5, 0.5]], "relaxed_in": "r²SCAN", "starting_structure": "a calculated one from the Alexandria database"}, "values": {"anisotropy_constant_MJ_per_m3": -0.13, "anisotropy_energy_meV_per_magnetic_atom": -0.074, "easy_plane_at_right_angles_to": "c", "direction_is_clear_of_the_k_point_error": true, "spin_magnetisation_T": 0.12, "orbital_moments_μB": {"spins along c": {"Y": -0.01, "Co": 0.061, "In": -0.003}, "spins along a": {"Y": -0.006, "Co": 0.067, "In": -0.003}}}, "ground_state": {"method": "r²SCAN", "program": "dft", "energy_above_hull_meV_per_atom": 25, "magnetic_order": "ferromagnetic"}, "notes_on_the_results": {"notes": ["Spin–orbit coupling is added to the collinear state by second variation. In r²SCAN the spin moments within atomic spheres are Y −0.14, Co 1.67, In 0.03 μB.", "The spins lie in the plane at right angles to c. Along c they cost 0.074 meV per magnetic atom more, so K = −0.127 MJ/m³, to within about 0.009 from the k-points and how they are summed.", "In meV per magnetic atom, the energy along a less that along c is made of −0.072 from spin–orbit coupling in second variation with smearing, +0.006 from removing the smearing and −0.007 from the dipolar fields between the atoms (without a sample's shape). Half the change in each element's spin–orbit energy is Y −0.002, Co −0.028, In −0.040. That splits what two elements cause together equally between them, and would add up to the first part if second order were exact.", "Orbital moments are means over a site's atoms, projected on orthogonalised (Löwdin) atomic orbitals, in second variation, and positive where parallel to the atom's spin.", "The anisotropy field 2|K|/M would be 2.59 T, but no field, magnetic hardness or energy product is given as a value where μ₀M is under 0.2 T.", "The dipolar part is summed over the spin density of the run without spin–orbit coupling. It leaves out each atom's field on itself, taking an atom to be all the points that lie nearest to it. With touching spheres as the atoms, it would be −0.006 meV per magnetic atom, in place of −0.007.", "In its projected form, r²SCAN sees the spin density only along the direction that is being tested, so a tilt of the spins away from that direction has no exchange field.", "The finest k-mesh has 3,456 points. The directions' energies are summed on it by tetrahedra, which have no smearing but converge more slowly with the k-mesh. The density, the spin and orbital moments and the elements' shares have a Gaussian smearing of 0.1 eV. The PAW data and the cutoff, of 561 eV, are the defaults of the DFT code."]}, "run_times": {"this_property": ["r²SCAN single point (4 atoms, 432 k-points, spin-polarised): 28 s on 4 vCPUs (Intel Xeon).", "NumPy and SciPy, dipolar sum over the spin density: 3 s on 4 vCPUs (Intel Xeon).", "r²SCAN single point with force-theorem magnetic anisotropy, continued from the converged state (4 atoms, 432 k-points, 3,456-point k-mesh for the non-self-consistent bands, spin-polarised): 2.6 min on 4 vCPUs (Intel Xeon).", "Together these used 13 vCPU-minutes."]}}